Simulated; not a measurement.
{"formula": "BaAgHgF6", "space_group": "P1", "property": "refractive index and optical absorption", "method": {"name": "r²SCAN by independent particles, moved to HSE06's gap, without excitons, local fields, phonons or spin–orbit coupling", "program": "dft", "known_error": "We have no test on magnets, and in our tests on 54 other crystals with direct gaps over 1.2 eV, it missed the refractive index measured below the gap by 3% on average."}, "notes": ["In a magnet one shift for all transitions is crude, and those within an ion's own shell, which colour many such crystals, are missing. If p, d or f levels of Hg form a band edge, spin–orbit coupling mixes them, which can brighten a weak or forbidden transition, though not one that parity forbids.", "The onsets share the error of HSE06's gap. We have no test on such magnets, and in our tests on 44 magnetic insulators of 3d metals HSE06 missed the measured gap by 0.7 eV on average.", "Coordinates of k are in the reciprocal axes of the conventional cell.", "The remaining notes are on the crystal's structure and ground state.", "r²SCAN can choose the wrong magnetic order, or give one to a crystal that really has none."], "caution": "The crystal's structure or ground state is in some doubt; see the notes after the results.", "values": {"refractive_index_at_long_wavelengths": 1.61, "electronic_permittivity": 2.58, "refractive_index_at_589_nm": 1.63, "refractive_index_at_589_nm_by_polarisation": {"at 42° from b": 1.54, "at 16° from c": 1.66, "at 47° from a": 1.7}, "birefringence_at_long_wavelengths": 0.135, "birefringence_at_589_nm": 0.155, "abbe_number": 30, "onset_of_direct_absorption_at_1_per_μm_eV": 3.55, "onset_above_band_gap_eV": 0.52, "onset_of_direct_absorption_at_10_per_μm_eV": 5.31, "direct_absorption_at_589_nm_per_μm": 0, "efficiency_of_an_ideal_solar_cell_0.5_μm_thick_by_direct_absorption_percent": 0.6}, "structure": {"cell": {"a": 4.744, "b": 5.976, "c": 6.14, "alpha": 91.45, "beta": 111.4, "gamma": 96.02}, "sites": [["Ag", "1a", 0, 0, 0], ["Ba", "1a", 0.3286, 0.497, 0.6859], ["Hg", "1a", 0.6431, 0.9983, 0.3763], ["F", "1a", 0.389, 0.1992, 0.0051], ["F", "1a", 0.2819, 0.7332, 0.3312], ["F", "1a", 0.6387, 0.7958, 0.0334], ["F", "1a", 0.7818, 0.2789, 0.6558], ["F", "1a", 0.9233, 0.7837, 0.7001], ["F", "1a", 1.0677, 0.1747, 0.3271]], "relaxed_in": "r²SCAN", "starting_structure": "a calculated one from the Alexandria database"}, "ground_state": {"method": "r²SCAN", "program": "dft", "energy_above_hull_meV_per_atom": 68, "magnetic_order": "ferromagnetic", "kind_of_order_is_decided_in_this_method": false}, "notes_on_the_results": {"notes": ["Every transition is moved up by 1.69 eV, which makes the least direct gap 3.54 eV, as in HSE06. The band gap in HSE06 is 3.03 eV, and without a phonon or the flip of a spin nothing is absorbed between the two.", "The transition across r²SCAN's least direct gap, at a point near k = (−0.01, 0.25, 0.29), is forbidden or nearly so: its Kane energy 2|p|²/m is under 0.01 eV. No transition at that point up to 3.0 eV higher has a mean Kane energy of 1 eV.", "The polarisations' onsets lie close together: their spread, from where one reaches 1 per μm to where all do, is 0.06 eV.", "Up to 11 eV, the mean ε₂, smoothed by 0.1 eV, has peaks of 0.29 at 3.8 eV, 2.5 at 5.7 eV and 1.3 at 8.0 eV.", "Sunlight (AM1.5G) offers 1.7 mA/cm² above the band gap of 3.03 eV, of which a film 500 nm thick on a mirror, with no reflection at its front, absorbs 0.3 by direct transitions. With only the radiative loss of a perfect absorber with that gap, a film's efficiency would be 0.6%.", "The remaining notes are on the crystal's structure and ground state.", "The crystal's relaxation moved far from the starting structure.", "The magnetic order is undecided, since the lowest states are too close to rank with confidence.", "Without a U, the gap in r²SCAN of a compound with moments on an open d shell can be several times too narrow."]}, "run_times": {"this_property": ["HSE06 single point with band energies (9 atoms, 48 k-points, bands at 8 k-points, spin-polarised): 59 s on 16 vCPUs (Intel Xeon).", "r²SCAN single point with independent-particle optics (9 atoms, 280 k-points, 140-point k-mesh for the optics, 84 bands, k·p interpolation between the k-points, spin-polarised): 94 s on 16 vCPUs (Intel Xeon).", "r²SCAN single point with independent-particle optics (9 atoms, 280 k-points, 1 k-point for the optics, 20 empty bands, spin-polarised): 89 s on 16 vCPUs (Intel Xeon).", "Together these used 65 vCPU-minutes."]}}